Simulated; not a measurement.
{"formula": "Nb5Cr4Mn", "space_group": "P4/mmm", "property": "orbital make-up of the electronic states", "method": {"name": "r²SCAN, with Löwdin's projections of the states", "program": "our DFT code", "known_error": "In our tests on 61 crystals, our DFT code and VASP agreed within 0.05 eV on a centre and 1 point on a share nine times in ten, but another choice of orbitals often changes a share by 10 to 60% of itself, and typically moves a centre by 0.1 eV, or by 0.3 for an early metal's d and 0.7 for a metal's p."}, "notes": ["Our DFT code projects the states on free atoms' orbitals, made orthogonal by Löwdin's method, and our own script averages over energy, so counts and shares are approximate.", "A shell's centre is the mean energy of the middle 80% of its filled states, over all its element's atoms, and its marks are the means around their 10% and 90% points. Its count includes its share of the bonds, so a formally empty shell has one too.", "Energies are from the Fermi level, and states are counted down to −12 eV, or −17 for Nb 4d and Cr 3d. A shell may have gaps between its marks, so its centre is a mean and needn't be a level. Weight in a distant band can pull a mark far out, and the centre too.", "Densities of states are of both spins, and are converged to about 5%, except beside narrow peaks and in dips. Those at the Fermi level are averaged over about 0.1 eV, so beside a steep edge they take in its tail.", "The rest of the states lies in shells that aren't named, such as most elements' outer s, or in no orbital, as between the atoms. Most metals' empty p shells aren't projected on, so their neighbours' counts and shares take in part of that weight.", "The remaining notes are on the crystal's structure and ground state.", "r²SCAN puts the magnetic metals Cr, Fe and Co too low in energy beside many of their compounds, so one that has been made can seem unstable, most of all where that element is among its competing phases.", "r²SCAN can give a metal moments that are too large, or that the real one lacks, and can choose the wrong order."], "caution": "The crystal's structure or ground state is in some doubt; see the notes after the results.", "values": {"filled_shells": {"Nb 4d": {"electrons_per_atom": 4.2, "centre_eV": -2.25, "lower_mark_eV": -3.8, "upper_mark_eV": -0.7}, "Cr 3d": {"electrons_per_atom": 5.1, "centre_eV": -1.58, "lower_mark_eV": -3.2, "upper_mark_eV": -0.4}, "Mn 3d": {"electrons_per_atom": 5.9, "centre_eV": -1.72, "lower_mark_eV": -3.3, "upper_mark_eV": -0.6}}, "states_at_the_fermi_level_per_eV_per_atom": 0.78, "mean_states_per_eV_per_atom_in_ranges_from_the_fermi_level": {"−1.5 to 0 eV": 1.42, "−0.3 to 0 eV": 0.97, "0 to 0.3 eV": 0.64, "0 to 1.5 eV": 0.69}, "shares_at_the_fermi_level_percent": {"Cr 3d": 49, "Nb 4d": 30, "Mn 3d": 6, "the rest": 15}, "states_at_the_fermi_level_per_eV_per_atom_of_its_element": {"Nb 4d": 0.46, "Cr 3d": 0.96, "Mn 3d": 0.49}}, "structure": {"cell": {"a": 3.09, "c": 15.498}, "sites": [["Nb", "1a", 0, 0, 0], ["Nb", "2g", 0, 0, 0.2014], ["Nb", "2g", 0, 0, 0.402], ["Cr", "2h", 0.5, 0.5, 0.1005], ["Cr", "2h", 0.5, 0.5, 0.3016], ["Mn", "1d", 0.5, 0.5, 0.5]], "relaxed_in": "r²SCAN", "starting_structure": "a guess, made by putting other elements into a known structure and scaling its cell"}, "ground_state": {"method": "r²SCAN", "program": "our DFT code", "energy_above_hull_meV_per_atom": 143, "magnetic_order": "ferromagnetic", "kind_of_order_is_decided_in_this_method": false}, "notes_on_the_results": {"notes": ["Within 1.5 eV of the Fermi level the density of states, per eV and atom and averaged over about 0.1 eV, is highest (2.01) at −1.05 eV. Within 1.5 eV of the Fermi level it is lowest (0.40) at +0.70 eV.", "The remaining notes are on the crystal's structure and ground state.", "The magnetic order is undecided, since the lowest states are too close to rank with confidence."]}, "run_times": {"this_property": ["Our DFT code, r²SCAN single point with density of states (10 atoms, 432 k-points, 2,205-point k-mesh for the density of states, spin-polarised): 50 s on 16 vCPUs (AMD EPYC)."]}}